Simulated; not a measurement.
{"formula": "BiRuO4", "space_group": "P2_1/c", "property": "infrared spectrum", "method": {"name": "r²SCAN, from the harmonic vibrations at Γ and the Born charges, with those charges from Berry phases, and with the electronic permittivity in PBEsol+U (U = 3.5 eV on Ru)", "program": "dft", "known_error": "In our tests of r²SCAN on 200 measured infrared and Raman lines of 41 crystals, half of the frequencies were within 1.6% and nine in ten within 7%, soft ones worst, but no intensity was compared with a measurement; none of those tests was on a magnet."}, "notes": ["By symmetry, the optical modes are 18Ag + 18Bg, seen in Raman spectra alone; and 17Au + 16Bu, seen in infrared spectra alone.", "Only a few kinds of bond are examined in naming a mode's motion, so it may also stretch others.", "The lines are at their harmonic, transverse frequencies. Stability away from Γ wasn't calculated. Intensities are areas, averaged over directions and for a mole of the formula as it's written. A relative one has the largest as 100, and is null where symmetry forbids the line. Brackets give the direction of the field that is absorbed. Only the main shares of the kinetic energy are given.", "The values leave out spin–orbit coupling.", "The remaining notes are on the crystal's structure and ground state.", "The magnetic orders were compared without spin–orbit coupling, which is strong on Ru, and can change which is lowest.", "r²SCAN can choose the wrong magnetic order, or give one to a crystal that really has none."], "caution": "Some of these results are doubtful; see the notes after them.", "values": {"infrared_active_lines": 33, "strongest_line_cm-1": 446, "its_intensity_km_per_mol": 1715, "total_intensity_km_per_mol": 15250, "highest_polar_longitudinal_frequency_cm-1": 711, "lines": [{"frequency_cm-1": 50, "symmetry": "Bg", "relative_intensity": null, "raman_active": true, "kinetic_energy": "Bi 90%"}, {"frequency_cm-1": 54, "symmetry": "Ag", "relative_intensity": null, "raman_active": true, "kinetic_energy": "Bi 93%"}, {"frequency_cm-1": 61, "symmetry": "Au (∥ b)", "relative_intensity": 1, "raman_active": false, "kinetic_energy": "Bi 91%"}, {"frequency_cm-1": 84, "symmetry": "Ag", "relative_intensity": null, "raman_active": true, "kinetic_energy": "Bi 95%"}, {"frequency_cm-1": 86, "symmetry": "Bg", "relative_intensity": null, "raman_active": true, "kinetic_energy": "Bi 59%, Ru 21%, O 20%"}, {"frequency_cm-1": 88, "symmetry": "Bu (⊥ b)", "relative_intensity": 2, "raman_active": false, "kinetic_energy": "Bi 80%"}, {"frequency_cm-1": 89, "symmetry": "Ag", "relative_intensity": null, "raman_active": true, "kinetic_energy": "Bi 92%"}, {"frequency_cm-1": 94, "symmetry": "Bg", "relative_intensity": null, "raman_active": true, "kinetic_energy": "Bi 84%"}, {"frequency_cm-1": 95, "symmetry": "Bu (⊥ b)", "relative_intensity": 19, "raman_active": false, "kinetic_energy": "Bi 47%, O 36%, Ru 17%"}, {"frequency_cm-1": 107, "symmetry": "Bu (⊥ b)", "relative_intensity": 6, "raman_active": false, "kinetic_energy": "Bi 50%, Ru 35%"}, {"frequency_cm-1": 119, "symmetry": "Au (∥ b)", "relative_intensity": 51, "raman_active": false, "kinetic_energy": "Bi 52%, O 34%"}, {"frequency_cm-1": 129, "symmetry": "Bg", "relative_intensity": null, "raman_active": true, "kinetic_energy": "O 44%, Bi 32%, Ru 24%"}, {"frequency_cm-1": 133, "symmetry": "Au (∥ b)", "relative_intensity": 16, "raman_active": false, "kinetic_energy": "Bi 54%, O 40%"}, {"frequency_cm-1": 133, "symmetry": "Ag", "relative_intensity": null, "raman_active": true, "kinetic_energy": "Ru 82%"}, {"frequency_cm-1": 155, "symmetry": "Ag", "relative_intensity": null, "raman_active": true, "kinetic_energy": "Ru 49%, O 46%"}, {"frequency_cm-1": 160, "symmetry": "Bg", "relative_intensity": null, "raman_active": true, "kinetic_energy": "O 84%"}, {"frequency_cm-1": 161, "symmetry": "Au (∥ b)", "relative_intensity": 2, "raman_active": false, "kinetic_energy": "O 45%, Bi 34%, Ru 21%"}, {"frequency_cm-1": 166, "symmetry": "Ag", "relative_intensity": null, "raman_active": true, "kinetic_energy": "O 54%, Ru 44%"}, {"frequency_cm-1": 186, "symmetry": "Au (∥ b)", "relative_intensity": 6, "raman_active": false, "kinetic_energy": "O 88%"}, {"frequency_cm-1": 202, "symmetry": "Bg", "relative_intensity": null, "raman_active": true, "kinetic_energy": "O 53%, Ru 32%"}, {"frequency_cm-1": 203, "symmetry": "Bu (⊥ b)", "relative_intensity": 9, "raman_active": false, "kinetic_energy": "O 85%"}, {"frequency_cm-1": 218, "symmetry": "Bu (⊥ b)", "relative_intensity": 8, "raman_active": false, "kinetic_energy": "O 59%, Ru 40%"}, {"frequency_cm-1": 218, "symmetry": "Ag", "relative_intensity": null, "raman_active": true, "kinetic_energy": "O 80%, Ru 19%"}, {"frequency_cm-1": 228, "symmetry": "Bu (⊥ b)", "relative_intensity": 87, "raman_active": false, "kinetic_energy": "O 78%, Ru 21%"}, {"frequency_cm-1": 237, "symmetry": "Bg", "relative_intensity": null, "raman_active": true, "kinetic_energy": "Ru 57%, O 41%"}, {"frequency_cm-1": 237, "symmetry": "Au (∥ b)", "relative_intensity": 39, "raman_active": false, "kinetic_energy": "O 71%, Ru 26%"}, {"frequency_cm-1": 249, "symmetry": "Au (∥ b)", "relative_intensity": 19, "raman_active": false, "kinetic_energy": "O 59%, Ru 40%"}, {"frequency_cm-1": 272, "symmetry": "Bu (⊥ b)", "relative_intensity": 68, "raman_active": false, "kinetic_energy": "O 87%"}, {"frequency_cm-1": 272, "symmetry": "Ag", "relative_intensity": null, "raman_active": true, "kinetic_energy": "O 75%, Ru 23%"}, {"frequency_cm-1": 282, "symmetry": "Bg", "relative_intensity": null, "raman_active": true, "kinetic_energy": "O 53%, Ru 43%"}, {"frequency_cm-1": 284, "symmetry": "Ag", "relative_intensity": null, "raman_active": true, "kinetic_energy": "O 79%, Ru 21%"}, {"frequency_cm-1": 287, "symmetry": "Au (∥ b)", "relative_intensity": 56, "raman_active": false, "kinetic_energy": "O 57%, Ru 40%"}, {"frequency_cm-1": 300, "symmetry": "Ag", "relative_intensity": null, "raman_active": true, "kinetic_energy": "O 93%"}, {"frequency_cm-1": 310, "symmetry": "Au (∥ b)", "relative_intensity": 0, "raman_active": false, "kinetic_energy": "O 50%, Ru 49%"}, {"frequency_cm-1": 310, "symmetry": "Bu (⊥ b)", "relative_intensity": 4, "raman_active": false, "kinetic_energy": "O 97%"}, {"frequency_cm-1": 316, "symmetry": "Bu (⊥ b)", "relative_intensity": 29, "raman_active": false, "kinetic_energy": "Ru 50%, O 49%"}, {"frequency_cm-1": 318, "symmetry": "Bg", "relative_intensity": null, "raman_active": true, "kinetic_energy": "O 92%"}, {"frequency_cm-1": 328, "symmetry": "Au (∥ b)", "relative_intensity": 19, "raman_active": false, "kinetic_energy": "O 60%, Ru 37%"}, {"frequency_cm-1": 332, "symmetry": "Ag", "relative_intensity": null, "raman_active": true, "kinetic_energy": "O 97%"}, {"frequency_cm-1": 342, "symmetry": "Bg", "relative_intensity": null, "raman_active": true, "kinetic_energy": "O 92%"}, {"frequency_cm-1": 351, "symmetry": "Bu (⊥ b)", "relative_intensity": 74, "raman_active": false, "kinetic_energy": "O 76%, Ru 24%"}, {"frequency_cm-1": 359, "symmetry": "Bg", "relative_intensity": null, "raman_active": true, "kinetic_energy": "O 56%, Ru 41%"}, {"frequency_cm-1": 359, "symmetry": "Au (∥ b)", "relative_intensity": 47, "raman_active": false, "kinetic_energy": "O 91%"}, {"frequency_cm-1": 362, "symmetry": "Ag", "relative_intensity": null, "raman_active": true, "kinetic_energy": "O 91%"}, {"frequency_cm-1": 366, "symmetry": "Bu (⊥ b)", "relative_intensity": 33, "raman_active": false, "kinetic_energy": "O 98%"}, {"frequency_cm-1": 393, "symmetry": "Ag", "relative_intensity": null, "raman_active": true, "kinetic_energy": "O 80%, Ru 19%"}, {"frequency_cm-1": 415, "symmetry": "Bg", "relative_intensity": null, "raman_active": true, "kinetic_energy": "O 75%, Ru 24%"}, {"frequency_cm-1": 420, "symmetry": "Bg", "relative_intensity": null, "raman_active": true, "kinetic_energy": "O 96%", "motion": "stretches Ru–O"}, {"frequency_cm-1": 427, "symmetry": "Ag", "relative_intensity": null, "raman_active": true, "kinetic_energy": "O 93%", "motion": "stretches Ru–O"}, {"frequency_cm-1": 432, "symmetry": "Au (∥ b)", "relative_intensity": 13, "raman_active": false, "kinetic_energy": "O 99%"}, {"frequency_cm-1": 440, "symmetry": "Au (∥ b)", "relative_intensity": 1, "raman_active": false, "kinetic_energy": "O 96%"}, {"frequency_cm-1": 446, "symmetry": "Bu (⊥ b)", "relative_intensity": 100, "raman_active": false, "kinetic_energy": "O 97%", "motion": "stretches Ru–O"}, {"frequency_cm-1": 470, "symmetry": "Bg", "relative_intensity": null, "raman_active": true, "kinetic_energy": "O 99%"}, {"frequency_cm-1": 479, "symmetry": "Bu (⊥ b)", "relative_intensity": 22, "raman_active": false, "kinetic_energy": "O 89%", "motion": "stretches Ru–O"}, {"frequency_cm-1": 493, "symmetry": "Ag", "relative_intensity": null, "raman_active": true, "kinetic_energy": "O 98%", "motion": "stretches Ru–O"}, {"frequency_cm-1": 514, "symmetry": "Bg", "relative_intensity": null, "raman_active": true, "kinetic_energy": "O 92%"}, {"frequency_cm-1": 516, "symmetry": "Ag", "relative_intensity": null, "raman_active": true, "kinetic_energy": "O 99%", "motion": "stretches Ru–O"}, {"frequency_cm-1": 526, "symmetry": "Au (∥ b)", "relative_intensity": 27, "raman_active": false, "kinetic_energy": "O 97%", "motion": "stretches Ru–O"}, {"frequency_cm-1": 529, "symmetry": "Bu (⊥ b)", "relative_intensity": 66, "raman_active": false, "kinetic_energy": "O 100%", "motion": "stretches Ru–O"}, {"frequency_cm-1": 539, "symmetry": "Au (∥ b)", "relative_intensity": 39, "raman_active": false, "kinetic_energy": "O 94%", "motion": "stretches Ru–O"}, {"frequency_cm-1": 559, "symmetry": "Bg", "relative_intensity": null, "raman_active": true, "kinetic_energy": "O 92%", "motion": "stretches Ru–O"}, {"frequency_cm-1": 596, "symmetry": "Ag", "relative_intensity": null, "raman_active": true, "kinetic_energy": "O 99%", "motion": "stretches Ru–O"}, {"frequency_cm-1": 615, "symmetry": "Au (∥ b)", "relative_intensity": 7, "raman_active": false, "kinetic_energy": "O 96%", "motion": "stretches Ru–O"}, {"frequency_cm-1": 617, "symmetry": "Bg", "relative_intensity": null, "raman_active": true, "kinetic_energy": "O 99%", "motion": "stretches Ru–O"}, {"frequency_cm-1": 618, "symmetry": "Bu (⊥ b)", "relative_intensity": 12, "raman_active": false, "kinetic_energy": "O 94%", "motion": "stretches Ru–O"}, {"frequency_cm-1": 666, "symmetry": "Ag", "relative_intensity": null, "raman_active": true, "kinetic_energy": "O 91%", "motion": "stretches Ru–O"}, {"frequency_cm-1": 701, "symmetry": "Bu (⊥ b)", "relative_intensity": 5, "raman_active": false, "kinetic_energy": "O 99%", "motion": "stretches Ru–O"}, {"frequency_cm-1": 711, "symmetry": "Au (∥ b)", "relative_intensity": 0, "raman_active": false, "kinetic_energy": "O 99%", "motion": "stretches Ru–O"}, {"frequency_cm-1": 730, "symmetry": "Bg", "relative_intensity": null, "raman_active": true, "kinetic_energy": "O 99%", "motion": "stretches Ru–O"}]}, "structure": {"cell": {"a": 7.479, "b": 5.468, "c": 7.553, "beta": 101.46}, "sites": [["Bi", "4e", 0.164, 0.218, 0.3905], ["Ru", "4e", 0.3352, 0.7345, 0.2031], ["O", "4e", 0.1096, 0.5298, 0.1791], ["O", "4e", 0.1789, 0.0026, 0.134], ["O", "4e", 0.3295, 0.6565, 0.9502], ["O", "4e", 0.4431, 0.0879, 0.7874]], "relaxed_in": "r²SCAN", "starting_structure": "a calculated one from the Alexandria database"}, "ground_state": {"method": "r²SCAN", "program": "dft", "energy_above_hull_meV_per_atom": 0, "magnetic_order": "antiferromagnetic"}, "notes_on_the_results": {"notes": ["Those differ slightly, which adds to the error of any difference between the runs, and can by itself fail a check.", "HSE06 gave no electronic permittivity. The response to a field didn't converge with the k-points of our usual mesh, and no finer one was run. So PBEsol stood in for HSE06, with a U of 3.5 eV on Ru. In our tests PBEsol+U's value was 8 to 34% above HSE06's in seven magnets, and 81% in one with a narrow gap, so it doesn't compare well with another crystal's in HSE06.", "The second strongest line, at 228 cm⁻¹, is 87% as strong as the strongest, so a small error could make them change places.", "The Born charges, as means over directions and each element's atoms, are 5.44 for Bi, 8.92 for Ru and −3.59 for O. A line's dipole needn't follow from the mean Born charges, since their principal values run from 7.14 to 11.02 for Ru and from −7.33 to −0.80 for O.", "The remaining notes are on the crystal's structure and ground state.", "The ground state's band edges weren't searched for again with spin–orbit coupling, so its gap with that may be too wide.", "Without a U, the gap in r²SCAN of a compound with moments on an open d shell can be several times too narrow."]}, "run_times": {"this_property": ["r²SCAN finite-difference Γ-point phonons with their ground state (48 atoms, 72 k-points, spin-polarised): 3.3 h on 16 vCPUs (AMD EPYC).", "r²SCAN single point with Berry-phase polarisation, 37 runs (48 atoms, 105 k-points, spin-polarised): 8.2 to 31 min each on 16 vCPUs (AMD EPYC), summing to 14 h.", "HSE06 single point (48 atoms, 12 k-points, spin-polarised): 1.9 min on 16 vCPUs (AMD EPYC).", "HSE06 DFPT permittivity and Born charges with their ground state (48 atoms, 12 k-points, spin-polarised): 92 min on 32 vCPUs (AMD EPYC).", "PBEsol+U single point, 2 runs (48 atoms, spin-polarised): 15 s (18 k-points) and 57 s (72 k-points) on 16 vCPUs (AMD EPYC).", "PBEsol+U single point with band energies, 3 runs (48 atoms, 72 k-points, spin-polarised): from 59 s (bands at 29 k-points) to 2.2 min (bands at 94 k-points) on 16 vCPUs (AMD EPYC), summing to 4.4 min.", "PBEsol+U DFPT permittivity and Born charges with their ground state (48 atoms, 72 k-points, 96-point k-mesh for the field's response in a reduced basis, spin-polarised): 46 min on 32 vCPUs (Intel Xeon).", "PBEsol+U DFPT permittivity and Born charges with their ground state (48 atoms, 252 k-points, further k-points of its own for the field's response, spin-polarised): 12 min on 16 vCPUs (AMD EPYC).", "Together these used 355 vCPU-hours."]}}